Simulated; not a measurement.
{"formula": "Y2CuAu4Ga3", "space_group": "P-4m2", "property": "Mössbauer parameters", "of": {"nucleus": "197Au"}, "method": {"name": "r²SCAN", "program": "dft", "known_error": "Those of linear gold(I) were 11 to 38% too small, and those of square-planar gold(III) up to 1.9 mm/s off, most of all where the measured one is near zero."}, "notes": ["Spin–orbit coupling is left out, which can move the gradients at and beside Au. In our tests it moved some heavy elements' by next to nothing, and Bi's in Bi₂Se₃ by over half.", "The line was fitted to shifts from −1.47 to +2.45 mm/s, so one outside that range may be further off."], "values": {"sites": {"Au1": {"isomer_shift_mm_per_s": null, "quadrupole_splitting_mm_per_s": -0.59, "Vzz_1e21_V_per_m2": -5.53, "asymmetry": 0, "Vzz_axis": "along c"}, "Au2": {"isomer_shift_mm_per_s": null, "quadrupole_splitting_mm_per_s": -0.62, "Vzz_1e21_V_per_m2": -5.81, "asymmetry": 0, "Vzz_axis": "along c"}, "Au3": {"isomer_shift_mm_per_s": null, "quadrupole_splitting_mm_per_s": -0.78, "Vzz_1e21_V_per_m2": -7.26, "asymmetry": 0.26, "Vzz_axis": "at right angles to c"}}}, "structure": {"cell": {"a": 4.282, "c": 10.529}, "sites": [["Y", "2g", 0, 0.5, 0.2438], ["Cu", "1a", 0, 0, 0], ["Au", "1c", 0.5, 0.5, 0.5], ["Au", "1d", 0, 0, 0.5], ["Au", "2g", 0, 0.5, 0.868], ["Ga", "1b", 0.5, 0.5, 0], ["Ga", "2g", 0, 0.5, 0.6358]], "relaxed_in": "r²SCAN", "starting_structure": "a calculated one from the Alexandria database"}, "ground_state": {"method": "r²SCAN", "program": "dft", "energy_above_hull_meV_per_atom": 54, "magnetic_order": "none"}, "notes_on_the_results": {"notes": ["The parameters are for atoms at rest. Velocities are for the γ ray of 77.3 keV. The splitting has the sign of eQVzz, for the ground level's tabulated quadrupole moment Q of +547 mb (Stone, IAEA, INDC(NDS)-0833, 2021). A site's number counts its element's sites in the structure's order.", "At Au1 the isomer shift comes out as +2.81 mm/s.", "At Au2 the isomer shift comes out as +2.85 mm/s.", "At Au3 the isomer shift comes out as +4.74 mm/s.", "By Löwdin's projections in the DFT code, Au1's d orbitals hold 9.60 electrons, and dxy + dx²−y² − (dxz + dyz)/2 − dz² is +0.02, with z along the axis of Vzz; Au2's d orbitals hold 9.59 electrons, and dxy + dx²−y² − (dxz + dyz)/2 − dz² is +0.02, with z along the axis of Vzz; Au3's d orbitals hold 9.57 electrons, and dxy + dx²−y² − (dxz + dyz)/2 − dz² is +0.03, with z along the axis of Vzz. These counts move charge from anions to cations, so they compare only between sites with like neighbours, and to about 0.03 electron. A positive imbalance makes Vzz more positive, but uneven p orbitals, which aren't counted, often outweigh it.", "The isomer shift is against a source in Pt, from the density at the nucleus by a straight line that is fitted to the measured shifts of 12 sites. It misses those by nearly a fifth of their range, so the shift isn't given as a value."]}, "run_times": {"this_property": ["r²SCAN single point with electric field gradients (10 atoms, 2,000 k-points): 1.9 min on 4 vCPUs (Intel Xeon).", "r²SCAN single point with electric field gradients on a coarser k-mesh as a check (10 atoms, 968 k-points): 34 s on 4 vCPUs (Intel Xeon).", "r²SCAN single point (10 atoms, 432 k-points): 71 s on 4 vCPUs (Intel Xeon).", "Together these used 14 vCPU-minutes."]}}